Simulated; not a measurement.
{"property": "binding of a point defect to a dislocation", "host": "Si", "host_structure": "diamond-cubic", "dislocation": "30° Shockley partial", "burgers_vector": "1/6⟨112⟩, 2.22 Å long", "line": "⟨110⟩", "glide_plane": "{111}", "form": "glide set, with its core atoms paired along the line", "defect": "C in place of Si", "series": ["Substitutes for Si, and its vacancy, at the 30° Shockley partial in Si, by defect", "C in place of Si at the dislocations of Si, by dislocation", "Substitutional C at the 30° Shockley partial in diamond-cubic elements, by host"], "definition": "The defect's energy in the perfect crystal less that at its best place found at the core, each over the same cell without it, so that a positive value means attraction. The defect is defined by the atoms added and removed, and may take any shape. The main value has the Fermi level at the middle of each method's own gap, and on each side the charge that HSE06 makes stable there, among those found. The cores' own bands keep their filling.", "cell": "A periodic cell of 576 atoms, 15.4 Å long along the line, has two straight dislocations of opposite sign, joined by a ribbon of intrinsic stacking fault. Each lies 18 Å from the nearest other, and the cell was strained to cancel its mean stress, except along the line. One dislocation takes the defect.", "method": "Plane-wave PAW DFT in our DFT code, at 0 K, with no vibrations or spin–orbit coupling. Every run has a cutoff of 330 eV (the middle of its fade, and below the program's default for many elements) and Gaussian smearing of 0.01 eV. r²SCAN relaxed the structures, at its own lattice. The values in HSE06 and a dielectric-dependent r²SCAN hybrid (8.5% exact exchange, which is 1/ε∞ in r²SCAN) are single points on those. Each supercell's energy follows our DFT code's search for lower electronic states, magnetic ones included. The reference is a perfect supercell of 576 atoms with the same length along the line. Forces are under 0.02 eV/Å, at the k-point (¼, ¼, ¼). Charged cells have Kumagai and Oba's correction, with r²SCAN's static permittivity (a mean of 11.7), and the two cells are aligned by the potential at the atoms farthest from the cores. A charge counts only where our own test finds its carriers bound to the defect, and not spread through the cell or along a core. A carrier that only a hybrid's own relaxation would trap is missed.", "search": "At the core the learned potential PET-MAD made 79 relaxations, from unlike sites and from random leaps. At each charge of the main search another learned potential relaxed 59 starts. DFT relaxed 12 structures: the lowest of those and some sites picked for their strain or bonding, and at other charges its own lowest and some with a bond opened. The perfect crystal was searched likewise, with 3 in DFT.", "known_errors": "This kind of calculation missed its small check against measurements. In Si, r²SCAN binds neutral O 44% and neutral B 90% more strongly than measured, and neutral Au 53% more weakly, though measurements average over sites. A weaker check of sites, mostly against images of nitride alloys, passed with 9 of 10: in eight cases in GaN, AlN and diamond (four from one experiment) r²SCAN puts the solute on the observed side of the core, as its size alone would, and in GaN it picks the dislocation that gathers more Al, but not the one that gathers more Mg. Binding energies in other hosts, and the charge levels, are unchecked. In 15 repeats, a cell with 1.8 times the atoms changed r²SCAN's binding by 0.025 eV (3%) on average, and by up to 0.08 eV (20%) for a charged dopant in GaAs. In 5, a longer line changed it by 0.016 eV (1%) on average. In 29 random cases, two searches from different seeds, one twice as wide and neither with exchanges of atoms, gave main values within 0.05 eV in 25. For a vacancy and an interstitial in SiC they differed by 0.6 and 0.7 eV (19 and 66%). In 6 cases the energy at some charge differed by over 0.1 eV, so the other charges and the levels are less sure. On 67 bindings in 14 semiconductors, r²SCAN in VASP differed by 0.024 eV (2%) on average, and at most by 0.18 eV (43%), for Cu in InP. That leaves out five in which VASP ended in another spin state, and those in which it gave no value. In 58 tests of r²SCAN, PBEsol and RPBE on small cells, these settings gave forces within 0.5% of those at 600 eV with the default cores.", "charge": {"at_the_core": 0, "in_the_perfect_crystal": 0}, "binding_energy_eV": {"r²SCAN": 0.64, "HSE06": 0.66, "dielectric-dependent r²SCAN hybrid": 0.66}, "agreement": "All find attraction. They span 0.02 eV, or 3% of their mean size.", "by_charge": {"+2": {"r²SCAN at the core": "leaves holes in a band", "r²SCAN in the perfect crystal": "leaves holes in a band"}, "0": {"r²SCAN at the core": "4 Si at 1.96–2.01 Å, 0.0 μB", "r²SCAN in the perfect crystal": "4 Si at 2.01–2.02 Å, 0.0 μB", "binding_eV": {"r²SCAN": 0.64, "HSE06": 0.66}}, "−2": {"r²SCAN at the core": "leaves electrons in a band", "r²SCAN in the perfect crystal": "leaves electrons in a band"}}, "charge_levels": {"about": "Transitions between the charges that count, in eV above the perfect crystal's valence edge, so with no shallow, hydrogen-like ones. HSE06 has only the charges that r²SCAN makes stable in or near its gap, at the core or in the crystal. The core's are given only within the window in which the clean core stays neutral, as judged by the clean array's bands and by opening a bond to trap two carriers.", "r²SCAN": {"crystal's_gap": 0.77, "in_the_perfect_crystal": "none found", "window": [0.14, 0.73], "at_the_core": "none found", "binding_eV_with_the_Fermi_level_at_the_window's_ends": [0.64, 0.64]}, "HSE06": {"crystal's_gap": 1.15, "in_the_perfect_crystal": "none found", "window": [0.16, 1.11], "at_the_core": "none found", "binding_eV_with_the_Fermi_level_at_the_window's_ends": [0.66, 0.66]}}, "by_place": {"about": "r²SCAN's binding at each unlike place that it relaxed, with the charge 0 there and in the perfect crystal.", "columns": ["x from the core's middle (Å)", "y", "the clean site's volume (% over the crystal's)", "nearest atoms", "binding (eV)"], "rows": [[-1.1, 3.9, -5.0, "4 Si at 1.96–2.01 Å", 0.64], [0.0, 3.1, -0.4, "4 Si at 1.99–2.00 Å", 0.39], [2.3, 3.8, -2.9, "4 Si at 1.97–2.04 Å", 0.38], [-9.5, -8.8, 0.1, "4 Si at 2.01–2.02 Å", -0.02, "between the dislocations"], [0.1, 0.8, 1.1, "4 Si at 1.95–2.10 Å", -0.03], [-1.9, -0.1, 8.3, "4 Si at 2.03–2.04 Å", -0.39]]}, "structures_in_r²SCAN": {"about": "Of the main states. Atoms are given in Å from the guest, with z along the line, and at the core y normal to {111}. The crystal's nearest neighbours are 2.36 Å apart. A Löwdin charge depends on its basis, and suits only a comparison of the two places.", "clean_core": {"period_ang": 7.7, "in_7.70_ang_of_line": {"rings_of_3_4_5_or_7_atoms": {"5": 3}, "atoms_without_their_four_usual_neighbours": {}}, "shortest_and_longest_bonds_ang": {"Si–Si": [2.31, 2.46]}, "least_and_greatest_bond_angle_deg": [90, 126]}, "at_the_core": {"ang_from_the_core's_middle": 4.0, "side": "the extra half-plane's (compressed)", "clean_site's_Voronoi_volume_percent_over_the_crystal's": -5.0, "clean_site's_neighbours": {"Si": 4}, "electron's_potential_energy_at_the_clean_site_over_the_far_atoms'_eV": 0.22, "nearest_atoms": "4 Si at 1.96–2.01 Å", "ang_off_its_site": 0.02, "host_atoms_that_moved_over_0.3_bonds": 0, "Lowdin_charge_e": -0.8, "moment_added_to_the_cell_muB": 0.0, "atoms": ["C 0.00 0.00 0.00", "Si 0.00 1.96 -0.01", "Si 0.98 -0.71 1.55", "Si -1.83 -0.78 0.13", "Si 0.94 -0.71 -1.62", "Si 1.12 -3.04 1.16", "Si 1.07 -3.03 -1.27", "Si -3.16 -0.14 -1.73", "Si -1.06 2.93 -1.89", "Si 3.25 -0.08 1.66", "Si -1.07 2.93 1.90", "Si 2.17 2.93 -0.12", "Si 0.05 -0.14 3.74", "Si -3.16 -0.15 2.03", "Si 0.05 -0.14 -3.77", "Si -2.02 -3.19 0.29", "Si 3.21 -0.08 -2.05"]}, "in_the_perfect_crystal": {"nearest_atoms": "4 Si at 2.01–2.02 Å", "ang_off_its_site": 0.0, "host_atoms_that_moved_over_0.3_bonds": 0, "Lowdin_charge_e": -0.77, "moment_added_to_the_cell_muB": 0.0, "relaxation_volume_from_the_cell's_pressure_ang3": -25.1, "atoms": ["C 0.00 0.00 0.00", "Si 0.00 2.01 0.00", "Si -1.90 -0.67 0.00", "Si 0.95 -0.67 1.65", "Si 0.95 -0.67 -1.65", "Si -1.08 3.05 1.88", "Si -1.08 3.05 -1.88", "Si -3.24 0.00 -1.88", "Si -3.24 0.00 1.88", "Si -2.15 -3.06 0.00", "Si 1.08 -3.06 1.87", "Si 1.08 -3.06 -1.87", "Si 2.17 3.05 0.00", "Si 3.24 0.01 1.87", "Si 3.24 0.01 -1.87", "Si 0.00 0.00 -3.76", "Si 0.00 0.00 3.76"]}}, "run_times": ["r²SCAN relaxation of the host alone in the dipole's cell, with a search for lower electronic states, in our DFT code (576 atoms): 293 s on 32 vCPUs (AMD EPYC).", "a search of a defect's sites and shapes, with the learned potential PET-MAD, 2 runs (576 atoms): 168 to 239 s each on 16 vCPUs (AMD EPYC, Intel Xeon).", "r²SCAN relaxation of the defect in the dipole's cell, with a search for lower electronic states, in our DFT code, 12 runs (576 atoms): 327 to 2,753 s each on 32 vCPUs (AMD EPYC).", "relaxations with a learned potential, and not DFT, 6 runs (576 atoms): 4 to 12 s each on one shared H100.", "HSE06 single point of the defect in the dipole's cell, with a search for lower electronic states, in our DFT code (576 atoms): 48 s on one H200.", "HSE06 single point of the host alone in the dipole's cell, with a search for lower electronic states, in our DFT code (576 atoms): 46 s on one H100.", "r²SCAN relaxation of carriers that the clean core traps, in the dipole's cell, with a search for lower electronic states, in our DFT code, 2 runs (576 atoms): 335 to 360 s each on 32 vCPUs (AMD EPYC).", "dielectric-dependent r²SCAN hybrid single point of the defect in the dipole's cell, with a search for lower electronic states, in our DFT code (576 atoms): 60 s on one H200.", "dielectric-dependent r²SCAN hybrid single point of the host alone in the dipole's cell, with a search for lower electronic states, in our DFT code (576 atoms): 57 s on one H200.", "r²SCAN relaxation of the host alone in the perfect supercell, with a search for lower electronic states, in our DFT code (576 atoms): 321 s on 32 vCPUs (AMD EPYC).", "r²SCAN relaxation of the defect in the perfect supercell, with a search for lower electronic states, in our DFT code, 3 runs (576 atoms): 323 to 426 s each on 32 vCPUs (AMD EPYC).", "HSE06 single point of the defect in the perfect supercell, with a search for lower electronic states, in our DFT code (576 atoms): 44 s on one H200.", "HSE06 single point of the host alone in the perfect supercell, with a search for lower electronic states, in our DFT code (576 atoms): 47 s on one H100.", "dielectric-dependent r²SCAN hybrid single point of the defect in the perfect supercell, with a search for lower electronic states, in our DFT code (576 atoms): 59 s on one H200.", "dielectric-dependent r²SCAN hybrid single point of the host alone in the perfect supercell, with a search for lower electronic states, in our DFT code (576 atoms): 56 s on one H200."]}